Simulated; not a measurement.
{"formula": "MnFeCuGe2", "space_group": "Pmma", "property": "surface energy and work function", "of": {"face": "(1 0 0)", "termination": "half a plane of FeGe2, with MnCu at 1.27 Å beneath it as cut"}, "method": {"name": "r²SCAN on a slab", "program": "dft", "known_error": "In our r²SCAN tests on four faces of Fe and Ni, work functions were 0.25 to 1.0 eV too low, and Fe's mean surface energy matched measurement; other magnets' are untested."}, "notes": ["The slab was started in the crystal's magnetic order, and no other was tried at the face.", "The surface stress is rough: in our test on one face of a metal, it went from 0.8 to 1.9 N/m with the mesh and the thickness.", "The moments are sizes, for each element's outermost atoms, however deep those lie. Each is within a sphere whose radius is about 0.4 of its atom's shortest bond, so a change in that bond at the face changes the value by that alone.", "The cut leaves half of one plane on each side, and a face that ends in a whole plane can have very different values.", "The cut breaks 11.0 Cu–Ge (2.69 to 2.81 Å), 11.0 Mn–Ge (2.49 to 2.54 Å), 7.3 Fe–Cu (2.64 Å), 7.3 Fe–Ge (2.54 Å), 3.7 Cu–Cu (2.54 Å), 3.7 Mn–Fe (2.59 Å) and 3.7 Mn–Mn (2.54 Å) bonds per nm², for the two new faces together.", "The slab is bare and stoichiometric. A learned potential (PET-OMat) chose its cut and starting positions, from which r²SCAN relaxed it. A reconstruction may have been missed, and no other thickness was tried.", "The remaining notes are on the crystal's structure and ground state.", "r²SCAN puts the magnetic metals Cr, Fe and Co too low in energy beside many of their compounds, so one that has been made can seem unstable, most of all where that element is among its competing phases.", "r²SCAN can give a metal moments that are too large, or that the real one lacks, and can choose the wrong order."], "values": {"surface_energy_J_per_m2": 1.34, "work_function_eV": 4.45, "tensile_surface_stress_averaged_over_directions_N_per_m": 0.4, "outer_atoms_move_out_from_slab_middle_A": {"Fe": -0.16, "Ge": 0.0}, "moment_within_spheres_of_topmost_atoms_μB": {"Fe": 2.4, "Mn": 3.75}, "their_moment_within_spheres_in_the_crystal_μB": {"Fe": 2.32, "Mn": 2.78}}, "structure": {"cell": {"a": 5.078, "b": 4.032, "c": 6.786}, "sites": [["Mn", "2a", 0, 0, 0], ["Fe", "2e", 0.25, 0, 0.3333], ["Cu", "2d", 0, 0.5, 0.5], ["Ge", "2e", 0.25, 0, 0.6843], ["Ge", "2f", 0.25, 0.5, 0.1303]], "relaxed_in": "r²SCAN", "starting_structure": "a calculated one, made by putting other elements into a structure from the Materials Project or the Crystallography Open Database and relaxing it with the learned potential PET-OMat", "slab": {"atoms": 60, "thickness_A": 15.2, "surface_cell": {"a": 4.03, "b": 13.57, "gamma": 90.0}}}, "ground_state": {"method": "r²SCAN", "program": "dft", "energy_above_hull_meV_per_atom": 72, "magnetic_order": "ferromagnetic"}, "notes_on_the_results": {"notes": ["Another cut of this face gives 1.4 J/m², as the mean of its two sides."]}, "run_times": {"this_property": ["The learned potential PET-OMat, first guess at the structure, which DFT may not use (10 atoms): 8 s on 4 vCPUs (AMD EPYC).", "The learned potential PET-OMat, screening and relaxations of candidate slabs, 3 runs (at most 96 atoms): from 43 s (1 face) to 2.5 min (14 faces) on 16 vCPUs, summing to 4.0 min.", "r²SCAN relaxation in a fixed cell, 5 runs (spin-polarised, cell with vacuum): from 79 s (20 atoms, 72 k-points, 5 steps) to 19 min (60 atoms, 27 k-points, 7 steps) on 16 vCPUs (Intel Xeon), summing to 31 min.", "r²SCAN single point, 10 runs (spin-polarised): from 51 s (20 atoms, 728 k-points) to 5.8 min (60 atoms, 56 k-points, cell with vacuum) on 16 vCPUs (Intel Xeon), summing to 24 min.", "Together these used 16 vCPU-hours.", "These runs were for 5 cuts of its faces together."]}}